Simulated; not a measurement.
{"film": "amorphous InGaZnO₄ of low density (5.24 g/cm³)", "defect": "an oxygen vacancy", "method": "Plane-wave PAW DFT in VASP 6.6.1, with the potentials In_d, Ga_d_GW, Zn, O and H, at 450 eV, in a periodic amorphous cell of about 72 metal atoms, made self-consistent at the one k-point (¼, ¼, ¼). Each run begins with a rough one in PBEsol, which in a charged cell gives a BRMIX warning, as it starts from neutral atoms. Every run is a single point at a structure that r²SCAN relaxed in our DFT code, in a cell that a learned potential had quenched. A defect's structure is a minimum from a search about one site. It needn't be the lowest there, nor its charge the stable one. The cell has one defect for about 100 O, and a uniform background cancels any charge. Its O are matched to the perfect film's by the least movement, which also names any vacant site, and a distance from the defect is from the nearest of that site and its H. The O K edge is the absorption of X-rays by one O's 1s electron, in the dipole approximation, as the mean of three polarisations. The cell is made self-consistent, without spin, with a whole 1s electron or half of one taken from that O and from the cell, in the meta-GGA r²SCAN or LAK. With that density held, the empty levels are found at four special k-points. A line's energy is its level, plus the cost in total energy of the whole hole in the same functional, plus one constant for each method, which puts crystalline ZnO's highest peak at 537.6 eV, the median of seven published spectra, which span 1.1 eV. Lines are Gaussians, 1 eV wide at half height, and there are no vibrations or excitations of a second electron. Everything is for 528 to 548 eV. The edge is where the cross-section first reaches 0.25 Mb, the mean energy is weighted by it, and a peak is a maximum that stands out by 3% of the highest. An initial-state shift is the depth of r²SCAN's 1s level with no hole, less the mean in the perfect cell. For that, the levels of the half of the atoms that lie furthest from the defect are aligned with the perfect cell's. The O is the hydroxyl's, or at a vacancy the one within 4 Å whose level the vacancy changes most, up or down. It's compared with the O at the same site of the perfect film. A film's spectrum would be the mean over all its O. The initial-state shifts aren't corrected for the charged defect's periodic images or background. In, Ga and Zn count as bonded to O within 2.65, 2.35 and 2.5 Å, and to H within 2.45, 2.2 and 2.25, and H to O within 1.3.", "film's_making": "The film is modelled by 8 cubic, periodic and stoichiometric cells of 168 atoms, with no surface and no hydrogen of their own. A learned potential cooled each from a melt, at 10 K/ps from 1,900 to 700 K, in a swollen box that it then released, which left it less dense, with wider voids. r²SCAN relaxed the cells to zero pressure, though a cube keeps a shear stress of about 1 GPa, and aged them: it put a vacancy (neutral, and +2) or a proton at each O, or a hydride beside each metal atom, relaxed, undid that and relaxed again, and kept any form that was over 0.04 eV lower with no O–O or metal–metal bond. A wider search can still find lower ones. A sputtered or ALD film isn't made so, and its structure may differ.", "known_errors": "At three sites in r²SCAN with a whole hole, a 3×3×3 mesh in place of the four k-points changed the cross-section by 1% on average, and moved the edge and peaks by at most 0.1 eV, though a faint peak can come or go. No larger cell was tried, and no second code has repeated a spectrum.", "lab_check": "Six measured peaks of crystalline β-Ga₂O₃, In₂O₃ and Mg(OH)₂ were compared with our nearest ones. On the scale that we had fixed beforehand, from the highest peaks of ZnO and MgO, r²SCAN's with a whole hole were 1.0 eV off on average, or 30% of the peaks' spacing, which misses our bar of 15%. That matched different peaks of MgO, so after seeing the spectra we set the scale here on ZnO alone. On it the miss is 0.5 eV (15%) with a whole hole in either functional, which is no fresh test. Half a hole does as well on the oxides, but gives no separate first peak in the hydroxide. The heights weren't checked, and we found no measured spectrum of a film like these or of a defect.", "series": "O K edges: oxygen vacancies in amorphous InGaZnO₄ of low density (5.24 g/cm³)", "cell": {"name": "cell 8, site 75", "atoms_with_no_defect": "In24 Ga24 Zn24 O96", "side_Å": 13.34, "film's_density_g/cm³": 5.24}, "charge": "+2", "metals_about_the_vacant_site_in_the_perfect_film": "Ga2Zn", "atoms_within_4_Å_of_the_defect_or_described_below,_by_their_numbers_in_this_cell,_xyz_in_Å": "the vacant site: 0.00 0.00 0.00; Ga 25: 1.94 -0.17 1.21; Ga 28: -0.99 -0.94 -2.40; O 75: 2.40 -1.41 -0.02; O 162: -2.44 -0.49 -1.50; O 137: -1.75 2.46 0.03; O 108: 1.22 -0.55 2.76; O 138: 0.02 0.24 -3.21; O 150: -0.30 -2.55 -2.06; Zn 71: -2.96 1.28 1.12; O 157: 2.93 1.33 1.18; O 145: -3.01 -0.03 2.54; In 2: 2.10 0.34 -3.35", "O": "atom 108", "is": "the most changed O within 4 Å", "neighbours_(and_how_many_O_each_metal_has)": "Ga at 1.75 Å (3 O), Zn at 1.98 Å (5 O), Zn at 2.01 Å (4 O)", "from_the_defect_Å": 3.06, "in_the_perfect_film": "Ga at 1.80 Å (4 O), Zn at 1.92 Å (4 O), Zn at 1.92 Å (4 O)", "moved_from_there_Å": 0.17, "initial-state_shift_in_r²SCAN_eV": -0.07, "of_which_the_change_from_the_perfect_film_eV": 0.87, "absorption_in_the_perfect_film": {"cross-section_in_Mb_at_every_0.5_eV_from_528_eV": {"r²SCAN, whole hole": "0.00 0.00 0.00 0.00 0.01 0.02 0.06 0.12 0.20 0.34 0.56 0.76 0.77 0.75 0.84 0.92 0.97 0.87 0.75 0.70 0.69 0.71 0.74 0.74 0.67 0.54 0.48 0.49 0.54 0.53 0.48 0.42 0.37 0.34 0.33 0.34 0.36 0.37 0.37 0.36 0.38", "r²SCAN, half a hole": "0.00 0.00 0.00 0.01 0.02 0.05 0.09 0.13 0.20 0.31 0.48 0.64 0.64 0.64 0.72 0.88 1.00 0.99 0.92 0.86 0.83 0.82 0.89 0.98 0.90 0.72 0.63 0.63 0.67 0.67 0.62 0.55 0.48 0.43 0.41 0.42 0.43 0.42 0.41 0.41 0.44", "LAK, whole hole": "0.00 0.00 0.00 0.00 0.01 0.03 0.07 0.14 0.24 0.39 0.60 0.76 0.76 0.74 0.81 0.90 0.91 0.79 0.71 0.68 0.68 0.70 0.71 0.71 0.61 0.51 0.47 0.48 0.50 0.50 0.46 0.41 0.37 0.34 0.34 0.35 0.36 0.35 0.35 0.35 0.37"}, "peaks_in_eV_(and_Mb)": {"r²SCAN, whole hole": "533.7 (0.79), 535.9 (0.97), 539.3 (0.75), 542.2 (0.54)", "r²SCAN, half a hole": "536.2 (1.01), 539.5 (0.98), 542.2 (0.68)", "LAK, whole hole": "533.7 (0.77), 535.8 (0.93), 539.2 (0.72), 542.3 (0.51)"}, "edge_eV": {"r²SCAN, whole hole": 532.22, "r²SCAN, half a hole": 532.28, "LAK, whole hole": 532.06}, "mean_energy_eV": {"r²SCAN, whole hole": 538.84, "r²SCAN, half a hole": 539.27, "LAK, whole hole": 538.77}}, "absorption_with_the_defect": {"cross-section_in_Mb_at_every_0.5_eV_from_528_eV": {"r²SCAN, whole hole": "0.00 0.00 0.00 0.01 0.10 0.40 0.50 0.33 0.31 0.39 0.52 0.70 0.83 0.79 0.68 0.65 0.65 0.67 0.63 0.58 0.62 0.73 0.80 0.76 0.67 0.59 0.50 0.47 0.47 0.45 0.41 0.36 0.34 0.34 0.33 0.35 0.35 0.35 0.35 0.34 0.35", "r²SCAN, half a hole": "0.00 0.00 0.00 0.00 0.05 0.22 0.46 0.53 0.44 0.39 0.46 0.58 0.77 0.89 0.85 0.76 0.77 0.78 0.73 0.67 0.68 0.73 0.80 0.94 1.00 0.82 0.65 0.60 0.61 0.59 0.53 0.47 0.44 0.41 0.41 0.40 0.40 0.39 0.37 0.38 0.39", "LAK, whole hole": "0.00 0.00 0.00 0.04 0.27 0.50 0.32 0.23 0.28 0.38 0.54 0.72 0.82 0.78 0.72 0.66 0.62 0.63 0.59 0.55 0.60 0.71 0.77 0.71 0.65 0.57 0.46 0.44 0.43 0.42 0.39 0.37 0.36 0.34 0.34 0.34 0.34 0.34 0.33 0.32 0.34"}, "peaks_in_eV_(and_Mb)": {"r²SCAN, whole hole": "530.8 (0.52), 534.1 (0.84), 536.5 (0.67), 539.0 (0.80)", "r²SCAN, half a hole": "531.4 (0.53), 534.6 (0.89), 536.3 (0.79), 539.9 (1.01)", "LAK, whole hole": "530.5 (0.50), 534.0 (0.82), 538.9 (0.77)"}, "edge_eV": {"r²SCAN, whole hole": 530.27, "r²SCAN, half a hole": 530.55, "LAK, whole hole": 529.96}, "mean_energy_eV": {"r²SCAN, whole hole": 538.38, "r²SCAN, half a hole": 538.7, "LAK, whole hole": 538.31}}, "change_from_the_perfect_film_eV": {"edge": {"r²SCAN, whole hole": -1.94, "r²SCAN, half a hole": -1.72, "LAK, whole hole": -2.09}, "mean energy": {"r²SCAN, whole hole": -0.46, "r²SCAN, half a hole": -0.56, "LAK, whole hole": -0.46}}, "run_times": ["r²SCAN ground state, with core levels and field gradients, in VASP, 2 runs (167 to 168 atoms): 484 to 573 s each on 16 vCPUs (AMD EPYC).", "r²SCAN single point with a core hole, and its absorption at that density, in VASP, 2 runs (167 to 168 atoms): 2,147 to 2,560 s each on 16 vCPUs (AMD EPYC).", "r²SCAN single point with half a core hole, and its absorption at that density, in VASP, 2 runs (167 to 168 atoms): 2,091 to 2,790 s each on 16 vCPUs (AMD EPYC).", "LAK single point with a core hole, and its absorption at that density, in VASP, 2 runs (167 to 168 atoms): 2,813 to 3,261 s each on 16 vCPUs (AMD EPYC).", "LAK ground state, with core levels and field gradients, in VASP, 2 runs (167 to 168 atoms): 772 to 810 s each on 16 vCPUs (Intel Xeon)."]}